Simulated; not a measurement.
{"formula": "C12H18BaN8O10", "space_group": "C2", "property": "large polarons", "method": {"name": "r²SCAN+rVV10, by Fröhlich's model and Feynman's solution of it, from the band masses, the Born charges and the vibrations at Γ, with the response to a field in r²SCAN", "program": "dft", "known_error": "In our tests on six simple semiconductors and halides, the electrons' coupling lay within 20% of the value that follows from measurements in five (listed by Devreese, arXiv:cond-mat/0004497) and was half of it in CuCl (whose measured phonon we took from memory), and holes, edges of d or f bands and compounds of Pb, Bi or Po weren't tested."}, "notes": ["Masses are in electron masses, at the polar phonons' energy from each band edge, and α is the Fröhlich coupling. The model leaves out short-range forces, which can trap a carrier whatever its α.", "Here k is in the reciprocal vectors of the cell that is given.", "The remaining notes are on the crystal's structure and ground state.", "The gap in r²SCAN+rVV10 is typically 20 to 30% too narrow, by our tests."], "caution": "Some of these results are doubtful; see the notes after them.", "structure": {"cell": {"a": 24.65, "b": 4.641, "c": 8.18, "beta": 103.92}, "sites": [["Ba", "2a", 0, 0.0157, 0], ["C", "4c", 0.0459, 0.4013, 0.3202], ["C", "4c", 0.0859, 0.5329, 0.4742], ["C", "4c", 0.1433, 0.579, 0.4379], ["C", "4c", 0.1857, 0.6966, 0.5834], ["C", "4c", 0.2228, 0.9868, 0.7855], ["C", "4c", 0.2387, 0.5977, 0.6521], ["O", "4c", 0.0213, 0.1706, 0.3399], ["O", "4c", 0.0408, 0.5307, 0.1826], ["O", "4c", 0.0831, 0.7609, 0.8668], ["O", "4c", 0.1218, 0.0471, 0.0711], ["O", "4c", 0.1677, 0.6765, 1.0123], ["N", "4c", 0.0897, 0.346, 0.6246], ["N", "4c", 0.1251, 0.8257, 0.9845], ["N", "4c", 0.1764, 0.9416, 0.668], ["N", "4c", 0.2386, 0.2845, 0.2203], ["H", "4c", 0.052, 0.243, 0.6153], ["H", "4c", 0.0683, 0.7403, 0.4991], ["H", "4c", 0.0971, 0.4721, 0.7322], ["H", "4c", 0.1215, 0.1871, 0.6368], ["H", "4c", 0.137, 0.7236, 0.3293], ["H", "4c", 0.1584, 0.3741, 0.3996], ["H", "4c", 0.199, 0.273, 0.1467], ["H", "4c", 0.2302, 0.161, 0.875], ["H", "4c", 0.2385, 0.9171, 0.3795]], "relaxed_in": "r²SCAN+rVV10", "starting_structure": "a measured one from the Crystallography Open Database"}, "values": {"electron_frohlich_coupling": 12.2, "electron_polaron_binding_meV": null, "electron_polaron_mass_m_e": null, "hole_frohlich_coupling": null, "hole_polaron_binding_meV": null, "hole_polaron_mass_m_e": null, "mean_longitudinal_polar_phonon_meV": 35}, "ground_state": {"method": "r²SCAN+rVV10", "program": "dft", "energy_above_hull_meV_per_atom": 292, "magnetic_order": "none"}, "notes_on_the_results": {"notes": ["ε∞ is 2.63 and ε₀ is 4.76, and 1/ε∞ − 1/ε₀, as a mean over directions, is 0.169. The longitudinal polar modes that screen most lie between 9 and 183 meV. One mean stands for them only roughly.", "Electrons, at the zone-boundary point k = (0.5, 0.5, 0): the conductivity mass is 6.3, and α uses ⟨√m⟩² = 12. Summed over the polar modes, α is 12.24, and with a mean phonon of 36 meV the length √(ħ/2mω) is 3.0 Å. The polaron is bound by 678 meV, and its mass is 25000. With the band's anisotropy, the coupling is taken to add to the polaron's mass as α = 21.61 would in a round band. By direction and band, the masses run from about 2.3 to 200 or more, so one mass stands for them only roughly. The polaron's binding and mass count as no value, since so strongly coupled a carrier may well trap itself and hop, which a large polaron's model doesn't describe.", "Holes, at a point near k = (0.11, 0.48, 0): the conductivity mass is 1.3, and α uses ⟨√m⟩² = 9.6, over 2 bands. Summed over the polar modes, α is 11.09, and with a mean phonon of 36 meV the length √(ħ/2mω) is 3.3 Å. The polaron is bound by 578 meV, and its mass is 55. With the band's anisotropy, the coupling is taken to add to the polaron's mass as α = 8.41 would in a round band. The bands' mixing, which is left out, would make the polaron heavier. By direction and band, the masses run from about 0.65 to 190 or more, so one mass stands for them only roughly. The polaron's binding and mass are unsure, since so strongly coupled a carrier may well trap itself and hop, which a large polaron's model doesn't describe. None of these numbers for the holes counts as a value, since in some directions their band turns back short of the energy at which its mass is fitted, which can make the conductivity mass several times too light."]}, "run_times": {"this_property": ["r²SCAN+rVV10 finite-difference Γ-point phonons with their ground state (49 atoms, 25 k-points): 17 min on 16 vCPUs (Intel Xeon).", "r²SCAN DFPT permittivity and Born charges with their ground state (49 atoms, 25 k-points, further k-points of its own for the field's response): 35 s on 16 vCPUs (Intel Xeon).", "r²SCAN+rVV10 single point with band energies, 3 runs (49 atoms, 25 k-points): from 14 s (bands at 1 k-point) to 2.2 min (bands at 393 k-points) on 16 vCPUs (Intel Xeon), summing to 3.6 min.", "Together these used 5.7 vCPU-hours."]}}